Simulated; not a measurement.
{"formula": "YAl3N4", "space_group": "Cm", "property": "a dopant's or impurity's charge states, levels and formation energy", "of": {"defect": "Ta on Y's site"}, "series": ["Guests on Y's site in YAl3N4 (Cm)", "Ta on Y's site in different crystals"], "results": {"r²SCAN": {"method": {"name": "r²SCAN supercell at one k-point, searched from several starting structures in PBEsol, corrected for its size, and set against HSE06's band edges, with the energies of the states that are stable or nearly so from a larger supercell of 144 atoms", "program": "VASP 6.6.1 for the supercells and the alignment of the band edges, and our DFT code for the host's permittivities, gap in HSE06 and competing phases, with our own scripts for the search, the relaxations and the size correction", "known_error": "As it's run here, against 33 measured levels of 4d and 5d metals on a site (21 in Si or Ge), this method was 0.18 eV off on average, or 14% of the gap (35% at worst), and mostly too high, where guessing mid-gap is 26% off. Any that it didn't find in the gap (5) count as at its edge. That passed our mark. The tests of the method as it's run here weren't blind: the calculation, and our rules for which values count, were refined after results on those cases had been seen, though nothing was fitted to them. Formation energies were checked only for 8 interstitial 3d metals in Si, and were 0.43 eV (16%) from measured ones on average, and mostly too low.", "formation_energies": "They are VASP's, all lowered by 0.12 eV, which is our DFT code's difference from it on single points at a charge of +2, each with its own elements. That is because VASP's PAW files here are lighter."}, "values": {"host_band_gap_in_HSE06_eV": 3.71, "stable_charges": null, "transition_levels": [{"charges": "+2/+1", "above_valence_band_eV": null, "below_conduction_band_eV": null}, {"charges": "+1/0", "above_valence_band_eV": null, "below_conduction_band_eV": null}], "formation_energy_with_fermi_level_at_valence_band_top_eV": {"+2": -5.6, "+1": null, "0": 0.58, "-1": 4.84, "-2": 8.93}, "formation_energy_with_fermi_level_in_mid_gap_eV": null, "growth_for_these_energies": {"favours_the_defect": "most", "chemical_potentials_from_elements_at_0_K_eV": {"Ta": -1.09, "Y": -2.31}, "in_equilibrium_with": ["the phases into which the crystal would decompose, in its place", "solid TaN from the Materials Project", "solid YN from the Materials Project"]}, "unpaired_electrons": {"+2": 0, "+1": 1, "0": 0}}, "bader_charges": {"method": "Bader's partition of r²SCAN's density in our DFT code, on VASP's structures and spins, in units of e. They are usually much smaller than formal charges.", "by_the_cell's_charge": {"+2": {"guest": 2.48, "atom_that_it_replaces": 1.93, "nearest_neighbours": [{"element": "N", "count": 4, "mean_charge": -2.07, "in_the_perfect_crystal": -2.27}]}, "0": {"guest": 1.79, "atom_that_it_replaces": 1.93, "nearest_neighbours": [{"element": "N", "count": 4, "mean_charge": -2.19, "in_the_perfect_crystal": -2.27}]}}}, "second_code": {"method": "Our DFT code repeated the stable states in r²SCAN as single points on VASP's structures and spins, with its own PAW files and its own energies of the elements. It then searched each for a lower electronic state, with the spin free and the atoms held. The structures, the band edges, any change in a larger supercell and any hydrogen-like estimate are taken from the first calculation, so those aren't checked. For a localised carrier only the closed shell at its structure was repeated, since its energy is taken from that.", "search_by_charge": {"+2": "It found no state more than 0.05 eV lower.", "0": "It found no state more than 0.05 eV lower."}}}, "HSE06": {"method": {"name": "HSE06 supercell at one k-point, with the atoms relaxed from where r²SCAN left them after a search in PBEsol, and corrected for its size, with r²SCAN's changes of energy in a larger supercell of 144 atoms", "program": "Our DFT code, after the semilocal runs in VASP 6.6.1, with our own scripts for the search, the relaxations and the size correction", "known_error": "As it's run here, against 33 measured levels of 4d and 5d metals on a site (21 in Si or Ge), this method was 0.12 eV off on average, or 10% of the gap (32% at worst), and mostly too high, where guessing mid-gap is 26% off. Any that it didn't find in the gap (6) count as at its edge. That passed our mark. The tests of the method as it's run here weren't blind: the calculation, and our rules for which values count, were refined after results on those cases had been seen, though nothing was fitted to them."}, "values": {"host_band_gap_eV": 3.73, "stable_charges": [2, 1, 0], "transition_levels": [{"charges": "+2/+1", "above_valence_band_eV": 2.9, "below_conduction_band_eV": 0.83}, {"charges": "+1/0", "above_valence_band_eV": 3.15, "below_conduction_band_eV": 0.58}], "capture_of_a_carrier": {"charge_before": 1, "captures": "hole", "zero_phonon_line_eV": 2.9, "relaxation_energy_eV": 0.9, "mean_phonon_energy_meV": 70, "huang_rhys_factor": 12.9, "classical_barrier_to_nonradiative_capture_eV": 1.11, "emission_peak_if_radiative_eV": 2.0, "emission_width_at_300_K_eV": 0.63}}}, "DD-RSH-CAM": {"method": {"name": "DD-RSH-CAM supercell at one k-point, with the atoms relaxed from where r²SCAN left them after a search in PBEsol, and corrected for its size, with r²SCAN's changes of energy in a larger supercell of 144 atoms", "program": "Our DFT code, after the semilocal runs in VASP 6.6.1, with our own scripts for the search, the relaxations and the size correction", "known_error": "As it's run here, against 31 measured levels of 4d and 5d metals on a site (21 in Si or Ge), this method was 0.17 eV off on average, or 13% of the gap (32% at worst), and mostly too high, where guessing mid-gap is 25% off. Any that it didn't find in the gap (6) count as at its edge. That passed our mark. It gave no value for 2 more. The tests of the method as it's run here weren't blind: the calculation, and our rules for which values count, were refined after results on those cases had been seen, though nothing was fitted to them."}, "values": {"host_band_gap_eV": 4.26, "stable_charges": [2, 1, 0], "transition_levels": [{"charges": "+2/+1", "above_valence_band_eV": 3.35, "below_conduction_band_eV": 0.91}, {"charges": "+1/0", "above_valence_band_eV": 3.61, "below_conduction_band_eV": 0.65}], "capture_of_a_carrier": {"charge_before": 1, "captures": "hole", "zero_phonon_line_eV": 3.35, "mean_phonon_energy_meV": 70, "huang_rhys_factor": 13.2, "classical_barrier_to_nonradiative_capture_eV": 1.58, "emission_peak_if_radiative_eV": 2.42, "emission_width_at_300_K_eV": 0.64}}}}, "formation_energy_from_the_elements_in_mid_gap": {"about": "The guest comes from its element at 0 K, and any atom that it replaces returns to its own, so no compound limits their chemical potentials. The Fermi level is in the middle of HSE06's gap, and each method has its own lowest charge there. The elements have r²SCAN's structures and magnetic orders in each method, but for weak moments and moves worth under 0.05 eV, and any change that r²SCAN found in a larger supercell is added in each. Unless it's noted otherwise, the r²SCAN and rev-vdW-DF2 values are VASP's, shifted by our DFT code's difference from it on single points in r²SCAN. The HSE06 value comes from the same code and supercells as its levels, with no dispersion forces. The rev-vdW-DF2 value comes from single points in VASP on r²SCAN's structures and spins, at each charge within 0.5 eV of the lowest in r²SCAN. HSE06's and rev-vdW-DF2's formation energies haven't been checked against measurements. HSE06's value rests on elemental Ta and Y, and a hybrid is poorly suited to a metal with partly filled d bands.", "r²SCAN": {"no_value": "It isn't settled in this method."}, "HSE06": {"program": "our DFT code", "charge": 2, "energy_eV": -0.52, "by_charge_with_fermi_level_at_valence_band_top_eV": {"+2": -4.25, "+1": -1.34, "0": 1.8}}, "rev-vdW-DF2": {"no_value": "It isn't settled in this method."}}, "explaining_quantities": {"about": "These are for the first supercell, and the charges that came out stable, except those whose energy is only an estimate. Each functional relaxes from the last one's structure, and stops once it's predicted to gain under 8 meV more (16 in r²SCAN, after its first step), so distances may be a few hundredths of an Å off its own minimum, or still the last one's. One k-point can split bonds that should be equal, by as much as 6% for a soft centre in a narrow gap, and so a splitting of that size doesn't show a real distortion. A guest's move off its site may be false too. Orbitals are Kohn–Sham ones at the supercell's one k-point, which misses the band edges, and count from that functional's own valence-band top with no correction for the cell's charge, so they aren't transition levels. The nearest atoms needn't all be bonded.", "host_band_edges_on_r²SCAN's_structure_with_the_mean_potentials_aligned": {"r²SCAN": {"valence_band_top_eV": 0.0, "conduction_band_bottom_eV": 2.99}, "HSE06": {"valence_band_top_eV": -0.67, "conduction_band_bottom_eV": 3.04}}, "host_static_permittivity_in_r²SCAN_principal_values": [9.7, 9.8, 11.6], "r²SCAN": {"moments_and_shares": "within VASP's atomic spheres", "nearest_atoms_of_the_replaced_atom_Å": {"N": [2.13, 2.13, 2.2, 2.21]}, "by_charge": {"+2": {"is_settled": false, "nearest_atoms_Å": {"N": [1.9, 1.91, 1.97, 1.98]}, "guest_off_its_site_Å": 0.02, "largest_move_of_a_host_atom_Å": 0.23, "the_cell's_moment_μB": 0, "highest_filled_orbital": {"eV": -0.14, "percent_on_the_guest": 0}, "lowest_empty_orbital": {"eV": 3.32, "percent_on_the_guest": 70}}, "+1": {"is_settled": false, "nearest_atoms_Å": {"N": [1.96, 1.96, 2.01, 2.02]}, "guest_off_its_site_Å": 0.16, "largest_move_of_a_host_atom_Å": 0.24, "percent_of_the_trapped_carrier_on_the_guest": 48}, "0": {"is_settled": false, "nearest_atoms_Å": {"N": [1.94, 1.95, 2.11, 2.11]}, "guest_off_its_site_Å": 0.28, "largest_move_of_a_host_atom_Å": 0.27, "the_cell's_moment_μB": 0, "highest_filled_orbital": {"eV": 2.47, "percent_on_the_guest": 45}, "lowest_empty_orbital": {"eV": 3.68, "percent_on_the_guest": 52}}}}, "HSE06": {"moments_and_shares": "Hirshfeld's and Voronoi's, in our DFT code", "nearest_atoms_of_the_replaced_atom_Å": {"N": [2.12, 2.12, 2.19, 2.21]}, "by_charge": {"+2": {"nearest_atoms_Å": {"N": [1.91, 1.91, 1.96, 1.97]}, "guest_off_its_site_Å": 0.03, "largest_move_of_a_host_atom_Å": 0.23, "the_cell's_moment_μB": 0, "highest_filled_orbital": {"eV": -0.13, "percent_on_the_guest": 0}, "lowest_empty_orbital": {"eV": 4.22, "percent_on_the_guest": 23}}, "+1": {"nearest_atoms_Å": {"N": [1.94, 1.95, 2.01, 2.01]}, "guest_off_its_site_Å": 0.17, "largest_move_of_a_host_atom_Å": 0.25, "the_cell's_moment_μB": 1, "moment_on_the_guest_μB": 0.45, "highest_filled_orbital": {"eV": 2.58, "percent_on_the_guest": 35}, "lowest_empty_orbital": {"eV": 4.12, "percent_on_the_guest": 27}}, "0": {"nearest_atoms_Å": {"N": [1.94, 1.94, 2.1, 2.1]}, "guest_off_its_site_Å": 0.28, "largest_move_of_a_host_atom_Å": 0.27, "the_cell's_moment_μB": 0, "highest_filled_orbital": {"eV": 2.79, "percent_on_the_guest": 36}, "lowest_empty_orbital": {"eV": 4.54, "percent_on_the_guest": 5}}}}, "DD-RSH-CAM": {"moments_and_shares": "Hirshfeld's and Voronoi's, in our DFT code", "nearest_atoms_of_the_replaced_atom_Å": {"N": [2.12, 2.12, 2.19, 2.21]}, "by_charge": {"+2": {"nearest_atoms_Å": {"N": [1.9, 1.9, 1.96, 1.97]}, "guest_off_its_site_Å": 0.03, "largest_move_of_a_host_atom_Å": 0.23, "the_cell's_moment_μB": 0, "highest_filled_orbital": {"eV": -0.13, "percent_on_the_guest": 0}, "lowest_empty_orbital": {"eV": 4.92, "percent_on_the_guest": 15}}, "+1": {"nearest_atoms_Å": {"N": [1.94, 1.95, 2.01, 2.01]}, "guest_off_its_site_Å": 0.17, "largest_move_of_a_host_atom_Å": 0.25, "the_cell's_moment_μB": 1, "moment_on_the_guest_μB": 0.45, "highest_filled_orbital": {"eV": 2.71, "percent_on_the_guest": 36}, "lowest_empty_orbital": {"eV": 4.83, "percent_on_the_guest": 23}}, "0": {"nearest_atoms_Å": {"N": [1.94, 1.94, 2.1, 2.1]}, "guest_off_its_site_Å": 0.27, "largest_move_of_a_host_atom_Å": 0.26, "the_cell's_moment_μB": 0, "highest_filled_orbital": {"eV": 2.95, "percent_on_the_guest": 37}, "lowest_empty_orbital": {"eV": 5.17, "percent_on_the_guest": 3}}}}}, "structure": {"host": {"relaxed_in": "r²SCAN", "relaxed_by": "our DFT code", "cell": {"a": 11.845, "b": 3.271, "c": 5.736, "beta": 118.34}, "sites": [["Y", "2a", 0, 0, 0], ["Al", "2a", 0.2359, 0, 0.8852], ["Al", "2a", 0.4979, 0, 0.4855], ["Al", "2a", 0.7508, 0, 0.414], ["N", "2a", 0.053, 0, 0.6809], ["N", "2a", 0.3036, 0, 0.2896], ["N", "2a", 0.5731, 0, 0.2669], ["N", "2a", 0.7878, 0, 0.784]], "starting_structure": "an ordered model of a disordered alloy, made by putting other elements into a structure from the Materials Project or the Crystallography Open Database and relaxing it with the learned potential PET-OMat"}, "defect_in_r²SCAN": {"supercell_vectors_Å": [[0.0, -9.812, 0.0], [9.133, 0.0, 5.029], [-8.634, -4.906, 5.067]], "the_16_nearest_atoms_from_the_guest_by_charge_Å": {"+2, not settled": [["N", 0.13, -1.44, 1.23], ["N", 0.14, 1.46, 1.22], ["N", -1.73, 0.01, -0.94], ["N", 1.38, 0.01, -1.42], ["Al", 3.14, 0.01, -0.5], ["Al", -1.37, -1.59, 2.45], ["N", 2.86, 0.01, 1.49], ["Al", -1.37, 1.62, 2.45], ["Al", 1.9, -1.59, 2.08], ["Al", -1.29, 0.01, -2.98], ["Al", 1.9, 1.62, 2.08], ["Y", 0.02, -3.26, 0.01], ["Y", 0.02, 3.28, 0.01], ["Al", -2.79, -1.67, -0.51], ["Al", -2.79, 1.7, -0.51], ["Al", 1.35, -1.67, -2.58]], "+1, not settled": [["N", -1.75, 0.0, -0.88], ["N", 1.44, 0.0, -1.33], ["N", 0.19, 1.4, 1.43], ["N", 0.17, -1.4, 1.43], ["Al", -1.27, 0.0, -2.86], ["Al", 3.17, 0.0, -0.35], ["Y", 0.06, -3.2, 0.17], ["Y", 0.06, 3.2, 0.17], ["Al", -2.75, 1.68, -0.38], ["Al", -2.75, -1.68, -0.38], ["Al", 1.38, 1.68, -2.43], ["Al", 1.38, -1.68, -2.43], ["Al", -1.3, 1.58, 2.6], ["Al", -1.3, -1.58, 2.6], ["Al", 1.9, -1.58, 2.23], ["Al", 1.9, 1.58, 2.24]], "0, not settled": [["N", 1.48, -0.01, -1.25], ["N", -1.77, 0.01, -0.82], ["N", 0.2, 1.37, 1.6], ["N", 0.21, -1.37, 1.6], ["Al", -1.27, 0.0, -2.77], ["Y", 0.08, 3.13, 0.29], ["Y", 0.08, -3.13, 0.29], ["Al", 1.38, 1.69, -2.29], ["Al", 1.39, -1.69, -2.3], ["Al", 3.19, 0.0, -0.23], ["Al", -2.71, -1.68, -0.27], ["Al", -2.71, 1.69, -0.28], ["Al", -1.25, -1.57, 2.72], ["Al", -1.26, 1.57, 2.72], ["Al", 1.89, 1.56, 2.36], ["Al", 1.9, -1.56, 2.36]]}}}, "notes": {"on all the methods": ["Charges from +2 to −4 were calculated, in a supercell of 72 atoms whose images lie 9.8 Å apart. There, at one mean-value k-point, away from Γ, VASP relaxed 56 defect structures with PBEsol, and then, with r²SCAN, the best at each charge that the defect held. A relaxation stops, often at its first step in the second functional, once it is predicted to gain under 4 meV more in the first or 8 meV in the second (16 after its first step), and that gain is counted. One that runs out of steps may have up to 50 meV left. The size correction (after Kumagai and Oba) uses a static permittivity of 9.7 to 11.6 by axis. Of the structures in PBEsol, 12 began from random distortions, at charges of +2, +1 and 0. Where PBEsol left other forms near the best there, the lowest few were relaxed in r²SCAN too. That stage found no clearly lower state that is counted.", "Only the nearest neighbours are listed, so longer bonds may be left out.", "Every value leaves out spin–orbit coupling, which in r²SCAN hardly changes the host's gap. It is strong in the 5d shell of Ta, so any level or spin that involves that shell is less sure.", "The host was relaxed with its symmetry kept. On a coarser k-mesh that both codes took, VASP's gap with the supercell's PAW files differs from our DFT code's in HSE06 by −0.021 eV (−0.6%), and in DD-RSH-CAM by −0.032 eV (−0.8%).", "DD-RSH-CAM's share of exact exchange comes from the electronic permittivity in r²SCAN, and wasn't made self-consistent. Fitted to the screening in the random-phase approximation on r²SCAN's bands, its inverse range is 1.39 Å⁻¹.", "The search can still miss a lower structure. In 91 settled defects of a random sample, twelve further random starting structures at each charge that they held lowered the least energy at some Fermi level by over 0.1 eV in 11, in r²SCAN's first supercell. The median of those falls was 0.4 eV (17% of the gap), and the largest 1.9 eV. Counting unstable charges too, 27 of 424 states fell by over 0.1 eV. This record's values include no such further random structures.", "To scale any error here, 0.1 eV is 2.7% of this crystal's gap in HSE06. The tests and other runs of ours that the methods' notes cite mostly used earlier builds of the programs."], "on r²SCAN": ["Aligned by the mean electrostatic potential, HSE06's valence-band top lies 0.67 eV below r²SCAN's, and its conduction-band bottom 0.05 eV above r²SCAN's, whose gap is 2.99 eV with the supercell's settings. Unless it is said below, a deep level stays put while those edges move, so its depth changes by that edge's shift.", "With r²SCAN, VASP also relaxed the states that are stable or nearly so in a larger supercell, of 144 atoms whose images lie 12.4 Å apart, and corrected them likewise. That changed their energies by −0.04 eV at +2, −0.05 eV at +1 with the electron trapped and −0.17 eV at 0. The results include those changes, while the structures and the relaxation that follows a capture are the first cell's. Any other charge takes the change of the nearest one that was repeated without a trapped carrier. Counting from the valence-band top, the first cell alone gave (+2/+1) at 2.56 eV; (+1/0) not settled. Not all of that is settled.", "The charges' crossing (+2/0) lies 3.09 eV above the valence-band top.", "At a charge of +2, it has 4 N at 1.90 to 1.98 Å, where Y had 4 N at 2.12 to 2.21 Å. At a charge of 0, it has 4 N at 1.94 to 2.11 Å, where Y had 4 N at 2.12 to 2.21 Å, and lies 0.3 Å off the site. At a charge of +1 the defect has the localised electron. 48% of its orbital is on one Ta, with 19% in all on two N and 16% in all on two Y nearby. The Ta's 4 bonds to N, of 1.90 to 1.98 Å, change by between −0.01 and +0.12 Å.", "These energies put the crystal 276 meV per atom above its competing phases of other formulas, so it is taken as level with them, which narrows the chemical potentials' range or fixes them.", "The following capture's numbers are only for information, and aren't settled, since the energy of one of its two charges isn't. At a charge of +1 the defect can capture a hole from the valence-band top, which frees 2.55 eV. The atoms then move, by 2.4 amu^½ Å in mass-weighted distance, and give 0.81 eV to phonons, so the emission peaks at 1.74 eV. Of that relaxation, 0.21 eV is the correction for the cell's size, mostly for the ions' polarisation beyond it. The motion and its forces are only those within the cell. By the forces that set off that motion, the phonons' mean energy is 70 meV, and so the Huang–Rhys factor is 12. That makes the band 0.56 eV wide at half its height in the cold, and 0.60 eV at 300 K. The two states' parabolas cross 0.93 eV up, which is the classical barrier to capture without light. Any error in HSE06's gap passes into these energies.", "Where Ta has a partly filled d or f shell, its levels are less sure, since r²SCAN misplaces such a shell.", "At a charge of +1 the electron settles deeply on Ta, whose empty levels r²SCAN may put far too low, so that charge's energy and levels aren't settled. That charge may be the lowest in mid-gap, so the energy there isn't settled.", "These numbers aren't settled, and are only for information. The charges that came out stable are +2, +1 and 0. With the Fermi level at the valence-band top, the formation energy came out at −3.06 eV at a charge of +1. A localised carrier's energy is from an orbital of the distorted cell without it, and moves with its band edge from r²SCAN to HSE06. Counted from the valence-band top, the runs put the level (+2/+1) at 2.55 eV and the level (+1/0) at 3.63 eV. In mid-gap the formation energy came out at −1.89 eV.", "With the Fermi level at the valence-band top, the formation energy is 13.45 eV at a charge of −3 and 18.50 eV at −4. By these runs those charges are never stable, and in a larger cell the defect may not keep them.", "N₂ is taken as no richer than at 1000 K and 1 bar, and all else is at 0 K. With the Fermi level less than 2.80 eV above the valence-band top its energy is below zero, so it would form until it had pushed the Fermi level back. No growth is in equilibrium with so unstable a crystal. ", "HSE06 often makes so wide a gap too narrow, by a few tenths of an eV or, in the widest, by over 2 eV, so levels may lie further from one edge or both than is given, and one just inside the true gap may be missed. The edges' error also passes into the formation energies of charged states, and of those with a shallow or localised carrier.", "The chemical potentials rest on energies at 0 K in r²SCAN, by our DFT code, of the elements, the host and any competing phases, each relaxed within its symmetry and searched for lower magnetic states in small cells. Those phases were picked from lists of known and predicted crystals by earlier calculations and learned potentials' estimates, so one may have been missed. Unmeasured cells that seem to be only the host with a little of the guest weren't counted.", "The formation energy depends only on the difference between the two chemical potentials, and other pairs may give the same."], "on HSE06": ["Our DFT code then relaxed the perfect cell and nine of the defect's structures in HSE06, on the same lattice. The perfect cell's atoms moved by up to 0.01 Å, which gained 0.02 eV, and the defect's structures were given the same moves beforehand. The valence-band top and the gap of 3.73 eV are HSE06's by our DFT code for the crystal's own cell, whose atoms were relaxed likewise, but on a k-mesh and with its symmetry kept. That widened the gap by 0.02 eV.", "At each structure's end our DFT code searched for a lower electronic state, with the net spin free. The atoms were held in that search, so it can miss a state that is lower only once they have moved. For the states that count it found none more than 0.03 eV lower.", "With r²SCAN, VASP also relaxed the states that are stable or nearly so in a larger supercell, of 144 atoms whose images lie 12.4 Å apart, and corrected them likewise. That changed their energies by −0.04 eV at +2, −0.05 eV at +1 and −0.17 eV at 0. HSE06 wasn't run in that cell, and its energies at those charges are given the same changes. Any other charge takes the change of the nearest one that was repeated without a trapped carrier. Where its own electron is spread and not trapped, that state takes the change of the one without it.", "As the Fermi level rises through the gap, the defect's charge goes from +2 to +1, then 0. (+2/+1) lies 2.90 eV above the valence-band top and 0.83 eV below the conduction-band bottom. (+1/0) lies 3.15 eV above the valence-band top and 0.58 eV below the conduction-band bottom. No negative state was found to be stable in the gap.", "Counting from the valence-band top, the study from r²SCAN's energies, in HSE06's gap of 3.71 eV on r²SCAN's structure, has (+2/+1) at 2.55 eV; (+1/0) unsettled at 3.63 eV. That study's energy at a charge of +1 isn't plain r²SCAN's, whose self-interaction tends to spread a carrier. The trapped electron's energy is taken from its orbital, as calculated in the same structure without that carrier. Not all of that study's levels are settled.", "At a charge of +2, it has 4 N at 1.91 to 1.97 Å, where Y had 4 N at 2.12 to 2.21 Å. At a charge of +1, with one unpaired electron and 44% of the atoms' spin on one Ta, it has 4 N at 1.94 to 2.01 Å, where Y had 4 N at 2.12 to 2.21 Å. At a charge of 0, it has 4 N at 1.94 to 2.10 Å, where Y had 4 N at 2.12 to 2.21 Å, and lies 0.3 Å off the site.", "The defect's own relaxation in HSE06 gained 0.01 eV at +2, 0.01 eV at +1, 0.01 eV at 0, 0.01 eV at −1, 0.01 eV at −2, 0.01 eV at −3 and 0.01 eV at −4. With self-interaction taken out, the study in r²SCAN traps an electron 1.16 eV from the conduction-band bottom, at a charge of +1. Methods can differ by half an eV or more on such a carrier, even on one structure.", "At a charge of +1 the defect can capture a hole from the valence-band top, which frees 2.90 eV. The atoms then move, by 2.4 amu^½ Å in mass-weighted distance, and give 0.90 eV to phonons, so the emission peaks at 2.00 eV. Of that relaxation, 0.22 eV is the correction for the cell's size, mostly for the ions' polarisation beyond it. The motion and its forces are only those within the cell. By the forces that set off that motion, the phonons' mean energy is 70 meV, and so the Huang–Rhys factor is 13. That makes the band 0.59 eV wide at half its height in the cold, and 0.63 eV at 300 K. The two states' parabolas cross 1.1 eV up, which is the classical barrier to capture without light. Any error in HSE06's gap passes into these energies. Stiff modes rule the phonons' mean energy, so the Huang–Rhys factor is a lower bound. This isn't the light of a transition within Ta's own d or f shells, which wasn't calculated. This hybrid's light, as it's calculated here, wasn't checked against measurement.", "Where Ta has a partly filled d or f shell, its levels are less sure, since its starting structures and spins come from semilocal functionals, and a hybrid too can misplace such a shell.", "HSE06 often makes so wide a gap too narrow, by a few tenths of an eV or, in the widest, by over 2 eV, so levels may lie further from one edge or both than is given, and one just inside the true gap may be missed."], "on DD-RSH-CAM": ["Our DFT code then relaxed the perfect cell and nine of the defect's structures in DD-RSH-CAM, on the same lattice. The perfect cell's atoms moved by up to 0.01 Å, which gained 0.03 eV, and the defect's structures were given the same moves beforehand. The valence-band top and the gap of 4.26 eV are DD-RSH-CAM's by our DFT code for the crystal's own cell, whose atoms were relaxed likewise, but on a k-mesh and with its symmetry kept. That widened the gap by 0.04 eV. DD-RSH-CAM's share of exact exchange falls from 100% at short range to 20% at long range, which is the inverse of the crystal's electronic permittivity, and is half way between at 0.3 Å.", "At each structure's end our DFT code searched for a lower electronic state, with the net spin free. The atoms were held in that search, so it can miss a state that is lower only once they have moved. For the states that count it found none more than 0.03 eV lower.", "With r²SCAN, VASP also relaxed the states that are stable or nearly so in a larger supercell, of 144 atoms whose images lie 12.4 Å apart, and corrected them likewise. That changed their energies by −0.04 eV at +2, −0.05 eV at +1 and −0.17 eV at 0. DD-RSH-CAM wasn't run in that cell, and its energies at those charges are given the same changes. Any other charge takes the change of the nearest one that was repeated without a trapped carrier. Where its own electron is spread and not trapped, that state takes the change of the one without it.", "As the Fermi level rises through the gap, the defect's charge goes from +2 to +1, then 0. (+2/+1) lies 3.35 eV above the valence-band top and 0.91 eV below the conduction-band bottom. (+1/0) lies 3.61 eV above the valence-band top and 0.65 eV below the conduction-band bottom. No negative state was found to be stable in the gap (though the crossing (0/−1) lies only 0.50 eV inside the conduction band).", "Counting from the valence-band top, the study from r²SCAN's energies, in HSE06's gap of 3.7 eV, has (+2/+1) at 2.55 eV; (+1/0) unsettled at 3.63 eV. That puts (+2/+1) 1.16 eV below HSE06's conduction-band bottom. That study's energy at a charge of +1 isn't plain r²SCAN's, whose self-interaction tends to spread a carrier. The trapped electron's energy is taken from its orbital, as calculated in the same structure without that carrier. Not all of that study's levels are settled.", "At a charge of +2, it has 4 N at 1.90 to 1.97 Å, where Y had 4 N at 2.12 to 2.21 Å. At a charge of +1, with one unpaired electron and 44% of the atoms' spin on one Ta, it has 4 N at 1.94 to 2.01 Å, where Y had 4 N at 2.12 to 2.21 Å. At a charge of 0, it has 4 N at 1.94 to 2.10 Å, where Y had 4 N at 2.12 to 2.21 Å, and lies 0.3 Å off the site.", "The defect's own relaxation in DD-RSH-CAM gained 0.02 eV at +2, 0.01 eV at +1, 0.01 eV at 0, 0.02 eV at −1, 0.02 eV at −2, 0.02 eV at −3 and 0.02 eV at −4. With self-interaction taken out, the study in r²SCAN traps an electron 1.16 eV from the conduction-band bottom, at a charge of +1. Methods can differ by half an eV or more on such a carrier, even on one structure.", "At a charge of +1 the defect can capture a hole from the valence-band top, which frees 3.35 eV. The atoms then move, by 2.4 amu^½ Å in mass-weighted distance, and give 0.93 eV to phonons, so the emission peaks at 2.42 eV. Of that relaxation, 0.22 eV is the correction for the cell's size, mostly for the ions' polarisation beyond it. The motion and its forces are only those within the cell. By the forces that set off that motion, the phonons' mean energy is 70 meV, and so the Huang–Rhys factor is 13. That makes the band 0.60 eV wide at half its height in the cold, and 0.64 eV at 300 K. The two states' parabolas cross 1.6 eV up, which is the classical barrier to capture without light. Any error in DD-RSH-CAM's gap passes into these energies. Stiff modes rule the phonons' mean energy, so the Huang–Rhys factor is a lower bound. This isn't the light of a transition within Ta's own d or f shells, which wasn't calculated. This hybrid's light, as it's calculated here, wasn't checked against measurement.", "Where Ta has a partly filled d or f shell, its levels are less sure, since its starting structures and spins come from semilocal functionals, and a hybrid too can misplace such a shell."]}, "run_times": ["HSE06 single point, with a search for lower states, in our DFT code, 2 runs (72 atoms): 156 to 175 s each on 8 vCPUs (AMD EPYC).", "HSE06 relaxation, with a search for lower states, in our DFT code, 10 runs (72 atoms): 117 to 1,420 s each on 8 vCPUs (AMD EPYC, Intel Xeon).", "HSE06 band edges of the host in our DFT code (8 atoms): 15 s on 16 vCPUs (AMD EPYC).", "HSE06 relaxation of the host's own cell in our DFT code (8 atoms): 34 s on 8 vCPUs (AMD EPYC).", "HSE06 band edges of the host in our DFT code (8 atoms): 35 s on 8 vCPUs (Intel Xeon).", "DD-RSH-CAM single point, with a search for lower states, in our DFT code, 2 runs (72 atoms): 133 to 261 s each on 8 vCPUs (AMD EPYC).", "DD-RSH-CAM relaxation, with a search for lower states, in our DFT code, 10 runs (72 atoms): 179 to 3,549 s each on 8 vCPUs (AMD EPYC, Intel Xeon).", "DD-RSH-CAM band edges of the host in our DFT code (8 atoms): 25 s on 16 vCPUs (AMD EPYC).", "DD-RSH-CAM relaxation of the host's own cell in our DFT code (8 atoms): 42 s on 8 vCPUs (AMD EPYC).", "DD-RSH-CAM band edges of the host in our DFT code (8 atoms): 39 s on 8 vCPUs (AMD EPYC).", "HSE06 single point of a reference in our DFT code, 2 runs (1 to 2 atoms): 34 to 66 s each on 8 vCPUs (AMD EPYC, Intel Xeon).", "r²SCAN single point, with a search for lower states, in our DFT code, 4 runs (72 atoms): 29 to 458 s each on 8 vCPUs (AMD EPYC, Intel Xeon).", "r²SCAN single point of a reference in our DFT code, 2 runs (1 to 2 atoms): 5 to 10 s each on 8 vCPUs (AMD EPYC, Intel Xeon)."]}